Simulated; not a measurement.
{"formula": "Cs2SO4", "space_group": "Pnma", "property": "Bader charges", "method": {"name": "r²SCAN, with Bader's analysis of the density", "program": "our DFT code", "known_error": "In our tests on over 100 crystals, our DFT code's and VASP's mean charges of an element differed by 0.01 e in the median, and by about 0.3 e at most, in perchlorates, where our DFT code's match a calculation with all the electrons."}, "notes": ["A Bader charge is not an oxidation state: in a salt it's usually smaller, and in an alloy it also counts how the atoms share the space.", "Our own script averages the atoms' charges, and gives any maximum of the density on a bond between two like atoms of a non-metal or metalloid to those atoms.", "The remaining notes are on the crystal's structure and ground state.", "The gap in r²SCAN is typically 20 to 30% too narrow, by our tests."], "caution": "The crystal's structure or ground state is in some doubt; see the notes after the results.", "values": {"mean_charges_e": {"Cs": 0.9, "S": 4.03, "O": -1.46}, "mean_basin_volumes_Å3": {"Cs": 34.5, "S": 3.5, "O": 17.3}}, "structure": {"cell": {"a": 8.279, "b": 6.259, "c": 10.962}, "sites": [["Cs", "4c", 0.0121, 0.25, 0.1982], ["Cs", "4c", 0.3264, 0.25, 0.9086], ["S", "4c", 0.2587, 0.25, 0.5828], ["O", "4c", 0.2026, 0.25, 0.4536], ["O", "4c", 0.4376, 0.25, 0.5881], ["O", "8d", 0.1949, 0.056, 0.6448]], "relaxed_in": "r²SCAN", "starting_structure": "a measured one from the Crystallography Open Database"}, "ground_state": {"method": "r²SCAN", "program": "our DFT code", "energy_above_hull_meV_per_atom": 0, "magnetic_order": "none"}, "notes_on_the_results": {"notes": ["The remaining notes are on the crystal's structure and ground state.", "Learned potentials relaxed some other structures of this formula and put them higher, and DFT didn't calculate them, so one may still be lower."]}, "run_times": {"this_property": ["Our DFT code, r²SCAN single point with Bader charges (28 atoms, 72 k-points): 15 s on 16 vCPUs (AMD EPYC)."]}}